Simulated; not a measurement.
{"formula": "Sr2Pd4As3P", "space_group": "P-4m2", "property": "band gap", "method": {"name": "HSE06, without phonons or spin–orbit coupling", "program": "dft", "known_error": "In our tests HSE06 closed several narrow gaps, of up to 0.3 eV, and an optical one of 0.75 eV. A zero can also be false where the real crystal has a lower symmetry."}, "values": {"band_gap_eV": 0.0}, "structure": {"cell": {"a": 4.429, "c": 9.977}, "sites": [["Sr", "2g", 0, 0.5, 0.255], ["Pd", "1a", 0, 0, 0], ["Pd", "1b", 0.5, 0.5, 0], ["Pd", "2g", 0, 0.5, 0.613], ["As", "1c", 0.5, 0.5, 0.5], ["As", "2g", 0, 0.5, 0.8671], ["P", "1d", 0, 0, 0.5]], "relaxed_in": "r²SCAN", "starting_structure": "a calculated one from the Alexandria database"}, "ground_state": {"method": "r²SCAN", "program": "dft", "energy_above_hull_meV_per_atom": 30, "band_gap_eV": 0.0, "magnetic_order": "none"}, "run_times": {"this_property": ["HSE06 single point with band energies (10 atoms, 72 k-points, bands at 4 k-points): 25 s on 16 vCPUs (AMD EPYC)."]}}